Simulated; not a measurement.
{"subject": "A step of wet etching: the Si–Ge bond of Si(OH)₂–Ge on an edge of a ten-atom cage cut from silicon and capped with H, as on a (100) face, with Si elsewhere, attacked in water by peracetic acid, as an oxidant, with 3 further water molecules", "context": "The cluster is a free molecule that stands for one site of SiGe, with no lattice to hold it. The etchant is met in mixtures of HF, H₂O₂ and acetic acid. Clusters and etchants are crossed systematically, so this needn't be a workable etch, and one step's rate isn't a film's etch rate.", "cluster_smiles": "O[Si:1]1(O)[SiH]2[SiH2][SiH]3[SiH2][SiH]([SiH2]2)[SiH2][GeH:2]1[SiH2]3", "etchant_smiles": "[OH:3][O:4]C(C)=O", "numbered_atoms": "1 is the centre, 2 leaves it, and 3 or an atom like it attacks, and parts from 4. Protons on N, O, S and halogens are free to move, so the names are of the starting forms.", "total_charge": 0, "method": {"search": "A learned potential (OrbMol-v2), with a correction for the solvent that we fitted to DFT, searched at random for the complexes, intermediates and saddles, with protons passing directly or by way of the other molecules. It kept only paths on which the named etchant breaks the named bond, though a water may bind the centre too, and which leave the cluster's other bonds whole. So an attack by another of the molecules, on another bond or on a capping group may be faster. Most of that search ran on a quicker network that we taught to copy the potential, which then refined the lowest. All structures are closed shells, so no path by way of radicals, or of the solid's own electrons and holes, was searched.", "structures_and_vibrations": "B3LYP-D4 in PySCF, in a C-PCM continuum of water with SMD's radii (but at least 2 Å for metals), then converged the lowest candidates, followed each saddle downhill to both its ends by relaxations in short steps, and gave the vibrations, by differences of its forces. Its basis is def2-SVP on H to F, and def2-TZVP on heavier atoms without the main groups' f functions, with diffuse functions on N, chalcogens and halogens. Every structure, vibration and energy here is from DFT or beyond. ", "energies": "Final energies are single points by PySCF, in the def2-TZVPD basis with density fitting, in SMD's continuum of water at 25 °C, with SMD18's radii for Br and I and at least 2 Å for each metal. Elements past Kr have def2's scalar-relativistic core potentials, and there is no other relativity, no spin–orbit coupling and no counterpoise correction. The second continuum is C-PCM, with 1.2 times the van der Waals radii (1.32 Å for H, and at least 2.4 Å for metals) and no surface tensions. The values in a vacuum are on the same structures. There most ions with two or more negative charges don't bind their last electrons, which only the basis holds in.", "charges_and_bond_orders": "Charges, Wiberg's bond orders (both in intrinsic atomic orbitals) and frontier levels are ωB97M-V's in SMD. Atoms are numbered by their lines in that point's own structure, and angles are in degrees.", "free_energies": "A free energy adds to each method's energy the zero-point and thermal terms of a rigid rotor and harmonic oscillator, with Grimme's free-rotor entropy for soft modes, at 1 mol/L. Each state is the lowest arrangement that was found for it, with no symmetry number or entropy of conformers, so values are for one bond. Changes of conformer and of hydrogen bonds, the moves of protons away from an intermediate's centre or within the reactants' and products' complexes, and a metal's uptake of water are all taken to be fast.", "barriers_and_rates": "The barrier is the largest rise in free energy along the path, from the separate reactants, their complex, or any intermediate that is reached before that rise's top. B3LYP-D4, with estimated thermal terms, judges which minima off the path are so reached. But where such a minimum seemed deep enough to raise the barrier, and its way in lay within about 30 kJ/mol of that top, ωB97M-V at 25 °C settles it for all methods. Every method's barrier is along the path that is lowest by ωB97M-V, which needn't be its own lowest. Rates are Eyring's, with no tunnelling or recrossing. The continuum is that of pure water at 25 °C at every temperature, which is a rough stand-in for a hot or concentrated bath, and its own entropy is counted in the energy. Bringing molecules together costs a gas's entropy here, so a barrier from the separate reactants probably grows too fast with temperature, by roughly 15 kJ/mol in 100 K, and these rates give no reliable activation energy."}, "known_errors": "These calculations missed their check against measurements, in every method. On 31 measured rates of molecules in water, ωB97M-V's barriers are 13 kJ/mol (17%) off on average, which is over a hundredfold in rate. It orders 49 of 53 clearly different pairs of molecules' rates rightly, but its differences are about as far off as the measured ones are large. Against 19 etch rates of Si, Ge and their compounds, each taken as one site's barrier, it's 27 kJ/mol (30%) off, and orders only 16 of 21 clear pairs rightly, so it doesn't predict selectivities. Its 22 activation energies are 30 kJ/mol (51%) too low on average. No molecule tested an oxidation, fluoride's attack on Si, or any bond of Si or Ge but Si–O, and nothing tested HfO₂, ZrO₂, a low-k film or any III–V compound but AlN. For bonds of Ge, ωB97M-V rightly makes SiGe slower than Si in TMAH, but with a barrier 40 kJ/mol (46%) too high. That of Ge in H₂O₂ is 57 (83%) too high, which wrongly makes it slower than Si there, though it really etches far faster. In our oxidations by peroxides, ωB97M-V is on average 14 kJ/mol (about 12% of the barrier) above CCSD(T) at 100 highest saddles whose O–O is over 1.7 Å, by up to 49, but on average level with it at 292 shorter ones. So a barrier with a long O–O is probably too high, and its choice between two mechanisms with unlike O–O lengths is unreliable. The products' complex is the lowest oxidised form that was found, which may lie further steps beyond the last saddle. In our own tests, three new searches in place of the one, with an earlier and less thorough way of following them up, moved 102 barriers by 4 kJ/mol (6%) on average, 13 of them by over 10, and by at most 26. Converging and vibrating the structures again in a triple-zeta basis on every atom moved 21 smaller cases' barriers by 1.2 kJ/mol (1.4%) on average, and by at most 4. The forces leave out the grid's response. Adding it, on a finer grid, moved 34 structures' free energies by 0.3 kJ/mol on average (0.4% of a typical barrier), and by at most 3.", "separate_reactants": {"about": "The zero of every level is the cluster alone at 1 mol/L, and the etchant together with its waters at 1 mol/L, each in the continuum.", "cluster": {"centre": "Si2", "centre's_charge": 1.15, "centre's_neighbours": [{"atoms": "Si2–Ge11", "group": "GeH(Si)(Si), which leaves", "length_ang": 2.4, "bond_order": 0.89, "charge": -0.18}, {"atoms": "Si2–O1", "group": "OH", "length_ang": 1.663, "bond_order": 0.76, "charge": -0.9, "hydrogen_bonds_accepted": 0, "angle_from_the_leaving_atom": 110}, {"atoms": "Si2–O3", "group": "OH", "length_ang": 1.663, "bond_order": 0.76, "charge": -0.9, "hydrogen_bonds_accepted": 0, "angle_from_the_leaving_atom": 111}, {"atoms": "Si2–Si4", "group": "SiH(Si)(Si)", "length_ang": 2.342, "bond_order": 0.94, "charge": -0.01, "angle_from_the_leaving_atom": 111}], "highest_filled_eV": -8.875, "lowest_empty_eV": 0.431}, "etchant_with_its_waters": {"molecules": "C₂H₄O₃ + 3 H₂O", "highest_filled_eV": -11.032}}, "mechanism": "oxidation in several steps", "lowest_path_found": [{"point": "the reactants' complex", "molecules": "GeSi₉H₁₆O₂ + C₂H₄O₃ + 3 H₂O", "free_energy_at_25_C_kJ_per_mol": {"ωB97M-V": 8.6, "PBE0-D3(BJ)": 2.9, "r²SCAN-D4": 5.4, "LC-ωPBE-D3(BJ)": 8.6, "ωB97M-V in C-PCM": 18.5}, "energy_without_thermal_terms_by_ωB97M-V_kJ_per_mol": -48.7, "centre": "Si2", "centre's_charge": 1.17, "centre's_neighbours": [{"atoms": "Si2–Ge11", "group": "GeH(Si)(Si), which leaves", "length_ang": 2.398, "bond_order": 0.91, "charge": -0.15}, {"atoms": "Si2–O1", "group": "OH", "length_ang": 1.665, "bond_order": 0.72, "charge": -0.88, "hydrogen_bonds_accepted": 1, "angle_from_the_leaving_atom": 112}, {"atoms": "Si2–O3", "group": "OH", "length_ang": 1.644, "bond_order": 0.81, "charge": -0.92, "hydrogen_bonds_accepted": 0, "angle_from_the_leaving_atom": 107}, {"atoms": "Si2–Si4", "group": "SiH(Si)(Si)", "length_ang": 2.358, "bond_order": 0.89, "charge": -0.07, "angle_from_the_leaving_atom": 110}], "imaginary_modes_counted_as_real_per_cm": ["21i"]}, {"point": "saddle 1", "what": "Between the two ends of its descents, Si2–O13 forms and H37 moves from O13 to O18.", "unstable_mode_per_cm": "166i", "that_mode_mostly_changes": ["Si2–O13", "O13–H37"], "free_energy_at_25_C_kJ_per_mol": {"ωB97M-V": 67.2, "PBE0-D3(BJ)": 64.9, "r²SCAN-D4": 53.8, "LC-ωPBE-D3(BJ)": 72.9, "ωB97M-V in C-PCM": 78.1}, "energy_without_thermal_terms_by_ωB97M-V_kJ_per_mol": 2.3, "centre": "Si2", "centre's_charge": 1.2, "centre's_neighbours": [{"atoms": "Si2–Ge11", "group": "GeH(Si)(Si), which leaves", "length_ang": 2.455, "bond_order": 0.81, "charge": -0.22}, {"atoms": "Si2–O1", "group": "OH", "length_ang": 1.69, "bond_order": 0.69, "charge": -0.86, "hydrogen_bonds_accepted": 1, "angle_from_the_leaving_atom": 97}, {"atoms": "Si2–O3", "group": "OH", "length_ang": 1.66, "bond_order": 0.76, "charge": -0.91, "hydrogen_bonds_accepted": 0, "angle_from_the_leaving_atom": 96}, {"atoms": "Si2–Si4", "group": "SiH(Si)(Si)", "length_ang": 2.36, "bond_order": 0.88, "charge": -0.04, "angle_from_the_leaving_atom": 102}, {"atoms": "Si2–O13", "group": "O(O)", "length_ang": 2.245, "bond_order": 0.23, "charge": -0.5, "hydrogen_bonds_accepted": 1, "angle_from_the_leaving_atom": 179}], "other_changing_bonds": [{"atoms": "O13–H37", "length_ang": 1.393, "bond_order": 0.27}, {"atoms": "O18–H37", "length_ang": 1.084, "bond_order": 0.56}]}, {"point": "intermediate 1", "what": "an adduct", "molecules": "GeSi₉C₂H₁₉O₅⁻ + H₃O⁺ + 2 H₂O", "free_energy_at_25_C_kJ_per_mol": {"ωB97M-V": 64.5, "PBE0-D3(BJ)": 62.8, "r²SCAN-D4": 48.1, "LC-ωPBE-D3(BJ)": 73.5, "ωB97M-V in C-PCM": 75.4}, "energy_without_thermal_terms_by_ωB97M-V_kJ_per_mol": -11.1, "centre": "Si2", "centre's_charge": 1.18, "centre's_neighbours": [{"atoms": "Si2–Ge11", "group": "GeH(Si)(Si), which leaves", "length_ang": 2.454, "bond_order": 0.8, "charge": -0.14}, {"atoms": "Si2–O1", "group": "OH", "length_ang": 1.733, "bond_order": 0.64, "charge": -0.84, "hydrogen_bonds_accepted": 1, "angle_from_the_leaving_atom": 136}, {"atoms": "Si2–O3", "group": "OH", "length_ang": 1.76, "bond_order": 0.57, "charge": -0.89, "hydrogen_bonds_accepted": 1, "angle_from_the_leaving_atom": 88}, {"atoms": "Si2–Si4", "group": "SiH(Si)(Si)", "length_ang": 2.353, "bond_order": 0.89, "charge": -0.03, "angle_from_the_leaving_atom": 110}, {"atoms": "Si2–O13", "group": "O(O)", "length_ang": 1.833, "bond_order": 0.5, "charge": -0.53, "hydrogen_bonds_accepted": 0, "angle_from_the_leaving_atom": 77}]}, {"point": "saddle 2", "what": "Between the two ends of its descents, Ge11–O13 forms, Si2–Ge11 breaks and O13–O14 breaks.", "unstable_mode_per_cm": "272i", "that_mode_mostly_changes": ["O13–O14", "Ge11–O13"], "free_energy_at_25_C_kJ_per_mol": {"ωB97M-V": 70.7, "PBE0-D3(BJ)": 63.9, "r²SCAN-D4": 40.5, "LC-ωPBE-D3(BJ)": 85.7, "ωB97M-V in C-PCM": 80.7}, "energy_without_thermal_terms_by_ωB97M-V_kJ_per_mol": -2.1, "centre": "Si2", "centre's_charge": 1.21, "centre's_neighbours": [{"atoms": "Si2–Ge11", "group": "GeH(Si)(Si), which leaves", "length_ang": 2.489, "bond_order": 0.73, "charge": -0.13}, {"atoms": "Si2–O1", "group": "OH", "length_ang": 1.732, "bond_order": 0.63, "charge": -0.85, "hydrogen_bonds_accepted": 1, "angle_from_the_leaving_atom": 138}, {"atoms": "Si2–O3", "group": "OH", "length_ang": 1.748, "bond_order": 0.58, "charge": -0.88, "hydrogen_bonds_accepted": 1, "angle_from_the_leaving_atom": 88}, {"atoms": "Si2–Si4", "group": "SiH(Si)(Si)", "length_ang": 2.351, "bond_order": 0.89, "charge": -0.04, "angle_from_the_leaving_atom": 109}, {"atoms": "Si2–O13", "group": "O(O)", "length_ang": 1.786, "bond_order": 0.55, "charge": -0.53, "hydrogen_bonds_accepted": 0, "angle_from_the_leaving_atom": 73}], "other_changing_bonds": [{"atoms": "Ge11–O13", "length_ang": 2.619, "bond_order": 0.11}, {"atoms": "O13–O14", "length_ang": 1.559, "bond_order": 0.81}]}, {"point": "the products' complex", "molecules": "GeSi₉H₁₆O₃ + C₂H₄O₂ + 3 H₂O", "free_energy_at_25_C_kJ_per_mol": {"ωB97M-V": -439.6, "PBE0-D3(BJ)": -424.4, "r²SCAN-D4": -431.2, "LC-ωPBE-D3(BJ)": -434.4, "ωB97M-V in C-PCM": -436.4}, "energy_without_thermal_terms_by_ωB97M-V_kJ_per_mol": -505.3, "centre": "Si2", "centre's_charge": 1.56, "centre's_neighbours": [{"atoms": "Si2–Ge11", "group": "GeH(O)(Si)(Si), which leaves", "length_ang": 3.26, "bond_order": 0, "charge": 0.49}, {"atoms": "Si2–O1", "group": "OH", "length_ang": 1.65, "bond_order": 0.74, "charge": -0.9, "hydrogen_bonds_accepted": 0}, {"atoms": "Si2–O3", "group": "OH", "length_ang": 1.644, "bond_order": 0.75, "charge": -0.89, "hydrogen_bonds_accepted": 1}, {"atoms": "Si2–Si4", "group": "SiH(Si)(Si)", "length_ang": 2.346, "bond_order": 0.86, "charge": -0.09}, {"atoms": "Si2–O13", "group": "O(Ge)", "length_ang": 1.63, "bond_order": 0.76, "charge": -0.96, "hydrogen_bonds_accepted": 1}]}], "barrier": {"at_25_C_kJ_per_mol": {"ωB97M-V": 70.7, "PBE0-D3(BJ)": 64.9, "r²SCAN-D4": 53.8, "LC-ωPBE-D3(BJ)": 85.7, "ωB97M-V in C-PCM": 80.7}, "range_over_the_methods_kJ_per_mol": 31.9, "that_range_as_percent_of_ωB97M-V's_barrier": 45, "by_ωB97M-V_it_runs": "from the separate reactants to saddle 2", "its_parts_by_ωB97M-V_kJ_per_mol": {"energy_in_a_vacuum": -14.0, "the_continuum": 11.9, "zero_point_energy": 8.9, "thermal_enthalpy": -4.7, "minus_T_times_entropy": 68.6}, "the_same_rise_by_the_structures'_B3LYP-D4_kJ_per_mol": 63.8}, "rates": [{"celsius": 25, "barrier_by_ωB97M-V_kJ_per_mol": 70.7, "log10_of_the_rate_per_second_with_1_mol_per_L_of_etchant": {"ωB97M-V": 0.4, "PBE0-D3(BJ)": 1.4, "r²SCAN-D4": 3.4, "LC-ωPBE-D3(BJ)": -2.2, "ωB97M-V in C-PCM": -1.3}, "log10_of_the_dilute_rate_constant_from_the_separate_reactants_by_ωB97M-V_L_per_mol_s": 0.4}, {"celsius": 80, "barrier_by_ωB97M-V_kJ_per_mol": 83.5, "log10_of_the_rate_per_second_with_1_mol_per_L_of_etchant": {"ωB97M-V": 0.5, "PBE0-D3(BJ)": 1.5, "r²SCAN-D4": 3.1, "LC-ωPBE-D3(BJ)": -1.7, "ωB97M-V in C-PCM": -1.0}}], "net_reaction": {"about": "That bond's reaction with the neutral reagent, between separate molecules in the continuum with no explicit water, each at 1 mol/L but for water, which is pure. The path's own products may differ from these, as by taking up water. Against eight measured equilibria, ωB97M-V's net reactions are 28 kJ/mol (109%) too favourable for the four in which HF replaces a borate's OH, and 6 (47%) off on average for the rest.", "smiles": "CC(=O)OO + O[Si]1(O)[SiH]2[SiH2][SiH]3[SiH2][SiH]([SiH2]2)[SiH2][GeH]1[SiH2]3 >> CC(=O)O + O[Si]1(O)[O][GeH]2[SiH2][SiH]3[SiH2][SiH]([SiH2][SiH]1[SiH2]3)[SiH2]2", "free_energy_at_25_C_kJ_per_mol": {"ωB97M-V": -449.9, "PBE0-D3(BJ)": -425.8, "r²SCAN-D4": -432.9, "LC-ωPBE-D3(BJ)": -442.3, "ωB97M-V in C-PCM": -446.3}, "energy_without_thermal_terms_by_ωB97M-V_kJ_per_mol": -457.6}, "other_saddles_or_held_points": {"about": "These are the structures' own B3LYP-D4 energies, with no thermal terms, above the reactants' complex. None is on the paths above.", "list": [{"between": ["the products' complex", "an adduct"], "is_a_saddle": true, "energy_kJ_per_mol": 60.4, "changing_bonds_ang": ["Si–Ge 2.51", "Ge–O 2.58", "O–O 1.68"]}, {"between": ["intermediate 1", "an adduct"], "is_a_saddle": true, "energy_kJ_per_mol": 62.3, "changing_bonds_ang": ["O–H 1.21", "O–H 1.21"]}, {"between": ["intermediate 1", "an intermediate with the bond broken and a new group on the centre"], "is_a_saddle": true, "energy_kJ_per_mol": 66.7, "changing_bonds_ang": ["Si–Ge 3.20"]}, {"between": ["the products' complex", "an intermediate with the bond broken and a new group on the centre"], "is_a_saddle": true, "energy_kJ_per_mol": 69.7, "changing_bonds_ang": ["Ge–O 3.20", "O–O 1.46"]}]}, "starts_in_the_search": 7684, "series": ["M(OH)₂–M′ in a ten-atom cage, as on a (100) face, in which what changes is the elements", "Si(OH)₂–Ge on an edge of a ten-atom cage cut from silicon and capped with H, as on a (100) face, with Si elsewhere with each etchant"], "structures_ang": {"the separate cluster": ["O 2.396 -1.048 -2.482", "Si 1.957 0.126 -1.388", "O 2.993 1.426 -1.440", "Si -0.138 0.924 -2.066", "Si -0.821 2.575 -0.543", "Si -0.976 1.686 1.625", "Si -2.504 -0.097 1.616", "Si -1.804 -1.776 0.129", "Si -1.653 -0.868 -2.031", "Si 0.284 -2.594 0.819", "Ge 1.867 -0.798 0.825", "Si 1.120 0.905 2.333", "H 3.134 -1.639 -2.262", "H 3.863 1.353 -1.016", "H -0.049 1.498 -3.440", "H 0.149 3.705 -0.560", "H -2.150 3.110 -0.949", "H -1.461 2.748 2.555", "H -3.848 0.401 1.209", "H -2.624 -0.662 2.989", "H -2.806 -2.882 0.126", "H -1.213 -1.916 -2.994", "H -2.998 -0.393 -2.458", "H 0.743 -3.668 -0.104", "H 0.164 -3.183 2.181", "H 3.261 -1.318 1.254", "H 2.102 2.024 2.358", "H 1.012 0.361 3.715"], "the reactants' complex": ["O 0.844 -1.185 -1.835", "Si 1.295 0.168 -0.975", "O 2.931 0.109 -0.821", "Si 0.251 0.173 1.139", "Si 1.056 2.009 2.360", "Si 0.561 4.018 1.252", "Si -1.771 4.185 1.018", "Si -2.602 2.373 -0.223", "Si -2.073 0.372 0.888", "Si -1.622 2.421 -2.354", "Ge 0.753 2.185 -2.152", "Si 1.567 4.037 -0.868", "O 1.512 -3.572 -0.984", "O 0.447 -3.834 -0.071", "C 0.834 -3.842 1.228", "C -0.338 -4.119 2.117", "O 1.973 -3.629 1.585", "O -2.297 -3.488 -1.060", "O 3.962 -1.954 0.529", "O -1.536 -1.584 -2.862", "H -0.081 -1.266 -2.227", "H 3.327 -0.643 -0.297", "H 0.565 -1.077 1.887", "H 2.530 1.881 2.540", "H 0.438 2.035 3.715", "H 1.060 5.170 2.059", "H -2.405 4.202 2.367", "H -2.122 5.462 0.336", "H -4.084 2.496 -0.348", "H -2.611 -0.789 0.128", "H -2.729 0.376 2.226", "H -2.182 1.329 -3.199", "H -1.944 3.711 -3.022", "H 1.403 2.191 -3.558", "H 1.254 5.318 -1.560", "H 3.047 3.947 -0.729", "H 1.261 -2.654 -1.326", "H -0.809 -3.150 2.356", "H -1.082 -4.755 1.621", "H 0.016 -4.580 3.047", "H -1.415 -3.662 -0.681", "H -2.788 -3.058 -0.342", "H 3.250 -2.569 0.813", "H 4.404 -1.688 1.350", "H -2.136 -0.823 -2.838", "H -1.914 -2.245 -2.228"], "saddle 1": ["O 0.143 1.784 1.407", "Si -0.402 1.150 -0.061", "O -1.596 1.991 -0.849", "Si -0.303 -1.177 -0.442", "Si -0.618 -1.608 -2.731", "Si 1.146 -0.813 -4.055", "Si 3.157 -1.761 -3.299", "Si 3.528 -1.228 -1.042", "Si 1.755 -2.084 0.232", "Si 3.566 1.100 -0.785", "Ge 1.439 1.977 -1.459", "Si 1.224 1.512 -3.796", "O -2.056 0.408 1.263", "O -2.710 1.395 2.100", "C -3.771 1.973 1.531", "C -4.478 2.888 2.486", "O -4.103 1.776 0.371", "O -1.387 -1.021 3.165", "O 0.814 0.262 3.575", "O -0.964 -3.555 2.643", "H 0.834 2.460 1.326", "H -2.515 1.805 -0.563", "H -1.367 -1.952 0.258", "H -1.899 -0.994 -3.181", "H -0.750 -3.083 -2.909", "H 0.917 -1.201 -5.478", "H 3.107 -3.241 -3.465", "H 4.290 -1.258 -4.128", "H 4.811 -1.847 -0.594", "H 1.696 -3.565 0.076", "H 1.991 -1.802 1.676", "H 4.687 1.675 -1.582", "H 3.831 1.428 0.645", "H 1.549 3.525 -1.317", "H 2.360 2.079 -4.577", "H -0.028 2.113 -4.338", "H -1.694 -0.462 2.289", "H -4.589 3.874 2.012", "H -3.946 2.980 3.440", "H -5.486 2.480 2.663", "H -1.243 -1.995 2.939", "H -0.487 -0.615 3.416", "H 0.660 0.835 2.782", "H 1.599 -0.266 3.360", "H -1.447 -4.148 3.241", "H -1.267 -3.795 1.752"], "intermediate 1": ["O 1.622 1.613 1.434", "Si 0.946 0.362 0.444", "O 2.137 -0.761 1.091", "Si 1.617 0.483 -1.808", "Si 2.610 -1.568 -2.369", "Si 1.090 -3.335 -2.067", "Si -0.739 -2.955 -3.492", "Si -1.804 -0.936 -2.937", "Si -0.245 0.801 -3.200", "Si -2.607 -1.119 -0.738", "Ge -0.740 -1.399 0.728", "Si 0.282 -3.483 0.133", "O -0.630 1.285 0.289", "O -0.486 2.730 -0.024", "C -1.293 3.501 0.708", "C -1.221 4.935 0.268", "O -2.009 3.086 1.606", "O 1.676 -1.390 3.680", "O 0.964 1.066 3.887", "O -1.564 1.175 3.556", "H 1.288 2.503 1.242", "H 3.035 -0.396 1.143", "H 2.609 1.573 -2.068", "H 3.045 -1.585 -3.797", "H 3.829 -1.799 -1.544", "H 1.745 -4.620 -2.460", "H -1.707 -4.085 -3.389", "H -0.269 -2.904 -4.907", "H -2.940 -0.719 -3.884", "H -0.895 2.114 -2.932", "H 0.175 0.814 -4.632", "H -3.418 0.077 -0.378", "H -3.527 -2.294 -0.693", "H -1.261 -1.518 2.188", "H 1.384 -3.840 1.069", "H -0.703 -4.604 0.179", "H -0.069 1.113 3.809", "H -2.147 5.164 -0.285", "H -1.185 5.579 1.158", "H -0.358 5.124 -0.382", "H 1.861 -1.298 2.705", "H 0.921 -1.998 3.738", "H 1.301 1.366 2.972", "H 1.216 0.067 3.934", "H -1.820 0.295 3.233", "H -1.717 1.780 2.792"], "saddle 2": ["O 1.701 1.630 1.378", "Si 0.981 0.367 0.436", "O 2.111 -0.779 1.119", "Si 1.644 0.457 -1.818", "Si 2.614 -1.607 -2.368", "Si 1.067 -3.351 -2.075", "Si -0.745 -2.952 -3.518", "Si -1.794 -0.920 -2.977", "Si -0.214 0.803 -3.210", "Si -2.628 -1.094 -0.789", "Ge -0.775 -1.378 0.692", "Si 0.244 -3.473 0.121", "O -0.590 1.213 0.354", "O -0.495 2.733 0.022", "C -1.324 3.467 0.748", "C -1.324 4.904 0.303", "O -2.026 3.034 1.654", "O 1.674 -1.358 3.729", "O 1.043 1.126 3.857", "O -1.485 1.168 3.581", "H 1.359 2.515 1.174", "H 3.017 -0.438 1.192", "H 2.648 1.534 -2.082", "H 3.065 -1.630 -3.790", "H 3.819 -1.851 -1.525", "H 1.706 -4.647 -2.455", "H -1.727 -4.069 -3.421", "H -0.261 -2.910 -4.928", "H -2.913 -0.686 -3.939", "H -0.852 2.118 -2.925", "H 0.215 0.832 -4.639", "H -3.428 0.113 -0.440", "H -3.560 -2.259 -0.752", "H -1.302 -1.482 2.152", "H 1.336 -3.828 1.069", "H -0.753 -4.583 0.171", "H 0.005 1.166 3.790", "H -2.221 5.061 -0.318", "H -1.395 5.554 1.186", "H -0.435 5.151 -0.290", "H 1.826 -1.306 2.747", "H 0.896 -1.928 3.837", "H 1.376 1.407 2.937", "H 1.284 0.127 3.929", "H -1.709 0.280 3.257", "H -1.677 1.770 2.822"], "the products' complex": ["O 2.496 -1.802 0.634", "Si 1.468 -0.518 0.503", "O 1.909 0.583 1.642", "Si 1.524 0.423 -1.646", "Si 2.122 -1.284 -3.137", "Si 0.445 -2.922 -3.241", "Si -1.505 -1.906 -4.070", "Si -2.237 -0.207 -2.622", "Si -0.533 1.372 -2.260", "Si -2.968 -1.216 -0.635", "Ge -1.156 -2.445 0.340", "Si -0.013 -3.928 -1.169", "O -0.012 -1.090 0.875", "O 0.889 3.025 1.467", "C -0.225 3.532 1.309", "C -0.414 4.898 0.716", "O -1.345 2.928 1.627", "O -0.039 0.522 5.079", "O -1.304 0.597 2.656", "O 2.513 -0.009 4.253", "H 3.415 -1.703 0.339", "H 1.464 1.474 1.634", "H 2.569 1.487 -1.683", "H 2.312 -0.738 -4.510", "H 3.410 -1.893 -2.705", "H 0.874 -3.999 -4.181", "H -2.585 -2.919 -4.230", "H -1.213 -1.331 -5.413", "H -3.395 0.500 -3.244", "H -0.977 2.351 -1.234", "H -0.337 2.118 -3.536", "H -3.447 -0.211 0.350", "H -4.078 -2.162 -0.933", "H -1.506 -3.130 1.679", "H 1.210 -4.478 -0.529", "H -0.969 -5.049 -1.394", "H -1.225 1.986 2.034", "H 0.551 5.404 0.594", "H -0.899 4.786 -0.268", "H -1.086 5.495 1.349", "H 0.906 0.330 4.853", "H -0.837 0.570 3.530", "H -0.834 -0.041 2.075", "H -0.026 1.396 5.497", "H 2.730 -0.952 4.311", "H 2.358 0.159 3.292"]}, "run_times": ["search by a learned potential (OrbMol-v2) plus a model of solvation (46 atoms): 1,113 s on 32 vCPUs (AMD EPYC).", "convergence of saddles, with the descents to their ends, by B3LYP-D4 in C-PCM water, in PySCF, 7 runs (46 atoms): 3,146 to 7,761 s each on 32 vCPUs (AMD EPYC, Intel Xeon).", "relaxation of the lowest candidates by B3LYP-D4 in C-PCM water, in PySCF, 3 runs (46 atoms): 2,154 to 3,445 s each on 32 vCPUs (AMD EPYC).", "vibrations by B3LYP-D4 in C-PCM water, in PySCF, 22 runs (28 to 46 atoms): 830 to 2,475 s each on 32 vCPUs (AMD EPYC, Intel Xeon).", "def2-TZVPD single points in PySCF, in four functionals in SMD water, and in ωB97M-V also in C-PCM and a vacuum, 7 runs (46 atoms): 1,876 to 2,938 s each on 16 vCPUs (AMD EPYC, Intel Xeon).", "search by a learned potential (OrbMol-v2) plus a model of solvation, 3 runs (18 to 29 atoms): 286 to 634 s each on 16 vCPUs (AMD EPYC).", "relaxation of the lowest candidates by B3LYP-D4 in C-PCM water, in PySCF, 2 runs (28 to 29 atoms): 655 to 1,088 s each on 16 vCPUs (AMD EPYC).", "relaxation of the lowest candidates by B3LYP-D4 in C-PCM water, in PySCF, 3 runs (8 to 18 atoms): 30 to 246 s each on 4 vCPUs (AMD EPYC).", "vibrations by B3LYP-D4 in C-PCM water, in PySCF (18 atoms): 214 s on 16 vCPUs (AMD EPYC).", "search by a learned potential (OrbMol-v2) plus a model of solvation, 2 runs (8 to 9 atoms): 22 to 279 s each on 4 vCPUs (AMD EPYC).", "vibrations by B3LYP-D4 in C-PCM water, in PySCF, 2 runs (8 to 9 atoms): 50 to 58 s each on 4 vCPUs (AMD EPYC).", "def2-TZVPD single points in PySCF, in four functionals in SMD water, and in ωB97M-V also in C-PCM and a vacuum, 2 runs (28 to 29 atoms): 785 to 1,087 s each on 8 vCPUs (Intel Xeon).", "def2-TZVPD single points in PySCF, in four functionals in SMD water, and in ωB97M-V also in C-PCM and a vacuum, 3 runs (8 to 18 atoms): 44 to 325 s each on 4 vCPUs (AMD EPYC)."]}